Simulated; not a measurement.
{"formula": "MnCrTe3", "space_group": "R-3", "property": "electric field gradients and quadrupole couplings", "method": {"name": "r²SCAN+rVV10", "program": "dft", "known_error": "In our tests on 74 crystals, none a known magnet or with a U, 83 quadrupole couplings lay typically 10% from the measured ones, but small ones can be far off, and in four salts with nearly degenerate d orbitals Fe's Mössbauer splittings were mostly 1.6 to 3 times too large."}, "notes": ["The gradients are for atoms at rest. Vzz is the tensor's principal value of largest size. A coupling is the size of eQVzz/h, for the isotope's tabulated quadrupole moment Q (Stone, IAEA, INDC(NDS)-0833, 2021).", "Spin–orbit coupling is left out, which can move the gradients at and beside Te. In our tests it moved some heavy elements' by next to nothing, and Bi's in Bi₂Se₃ by over half.", "The gradients are those of the magnetic state, whose order, uneven filling of the orbitals or slight distortion can give a site a gradient or an asymmetry that the structure's symmetry forbids. Where it makes a site's atoms differ, the largest is given. An NQR line leaves out the hyperfine field of that order, which would split it.", "The remaining notes are on the crystal's structure and ground state.", "r²SCAN+rVV10 can give a metal moments that are too large, or that the real one lacks, and can choose the wrong order."], "caution": "Some of these results are doubtful; see the notes after them.", "structure": {"cell": {"a": 6.963, "c": 18.394}, "sites": [["Mn", "6c", 0, 0, 0.1556], ["Cr", "6c", 0, 0, 0.3417], ["Te", "18f", 0.0039, 0.3181, 0.2512]], "relaxed_in": "r²SCAN+rVV10", "starting_structure": "a calculated one from the Alexandria database"}, "values": {"sites": {"Mn": {"Vzz_1e21_V_per_m2": 0.12, "asymmetry": 0.0, "Vzz_axis": "along c", "isotope": "55Mn", "quadrupole_coupling_size_MHz": 0.98, "highest_NQR_line_MHz": 0.294}, "Cr": {"Vzz_1e21_V_per_m2": 0.37, "asymmetry": 0.0, "isotope": "53Cr", "quadrupole_coupling_size_MHz": 1.36, "highest_NQR_line_MHz": 0.679}, "Te": {"Vzz_1e21_V_per_m2": -14.8, "asymmetry": 0.07}}}, "ground_state": {"method": "r²SCAN+rVV10", "program": "dft", "energy_above_hull_meV_per_atom": 31, "magnetic_order": "ferromagnetic"}, "notes_on_the_results": {"notes": ["By Löwdin's projections, Mn's d orbitals hold 5.43 electrons, and dxy + dx²−y² − (dxz + dyz)/2 − dz² is −0.01, with z along the axis of Vzz. These counts move charge from anions to cations, so they compare only between sites with like neighbours, and to about 0.03 electron. A positive imbalance makes Vzz more positive, but uneven p orbitals, which aren't counted, often outweigh it.", "At Cr and Te, a coarser mesh of k-points may change the gradient by up to a quarter, or by 0.04 × 10²¹ V/m² where it is small."]}, "run_times": {"this_property": ["r²SCAN+rVV10 single point with electric field gradients, 2 runs (10 atoms, spin-polarised): 67 s (9×9×9 k-mesh) and 2.2 min (12×12×12 k-mesh) on 16 vCPUs (AMD EPYC).", "r²SCAN+rVV10 single point (10 atoms, 7×7×7 k-mesh, spin-polarised): 43 s on 16 vCPUs (AMD EPYC).", "Together these used 64 vCPU-minutes."]}}